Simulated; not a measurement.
{"material": "amorphous Ge₁₉Se₄₄Te₃₇", "family": "infrared chalcogenide glasses", "design": {"base": "Se", "second": "Te", "second_percent": 37, "third": "Ge", "third_percent": 19, "fourth": null, "fourth_percent": 0}, "nominal_atomic_percent": {"Ge": 19.0, "Se": 44.0, "Te": 37.0}, "method": "One cell of this glass, which learned potentials quenched from the melt and DFT then relaxed. One cell's values scatter about the glass's. The melts were cooled under a load, which was chosen to bring six trial glasses near their measured densities. So fast a quench leaves more disorder than a real glass has, and the composition may really crystallise or unmix. VASP then calculated the cells in r²SCAN+rVV10 at one k-point, without spin. A cell counts as relaxed if no force is over 0.15 eV/Å. A learned potential proposes how the ions follow a strain or a field, and directions in which it slides are pinned. That can leave one cell's modulus a fifth too high. The moduli are Voigt's averages, an upper bound. Neighbours are counted within 0.4 Å of the sum of their covalent radii but not across four-membered rings, and their means are over the atoms. The mean bond length averages each kind of bond's median. The formation energy is from the elements' crystals and molecules, whose runs had their own cutoff and k-meshes, with no correction. The electrons' responses are plain r²SCAN's. The spectrum is of independent electrons on a finer mesh, with the empty bands raised by HSE06's shift. Tauc's line is fitted where α is 100,000 to 400,000 per cm. The index is at 1550 nm, from that spectrum alone. The index leaves out the defects' absorption, below the Tauc gap or under 0.25 eV in r²SCAN. A nearly gapless cell's index can be a fifth from the others'.", "check_against_measurements": {"summary": "Against measurements on chalcogenide films and glasses, this method's mean error, and its root-mean-square error in a change, were: density 3% low and 4% (32 cases, and 1 with no value); Young's modulus 14% low and 20% (32 cases); index 7% high and 11% (18 cases); dielectric constant κ 4% high and 24% (8 cases, and 2 with no value); Tauc gap 22% low and 29% (27 cases). Over amorphous materials of all sorts, they were 1% high and 2% for 50 bond lengths, and 1% high and 13% for 53 coordination numbers. Between like materials the Tauc gap did no better than predicting no change. There were too few cases to judge dielectric constant κ. No formation energy or thermal conductivity was compared.", "properties": {"density": {"bar": "met", "least_change_taken_as_resolved": "10%"}, "Young's modulus": {"bar": "missed, with an error in a change of 20%, against a bar of 13% and 44% for predicting no change", "least_change_taken_as_resolved": "22%"}, "refractive index": {"bar": "missed, with an error in a change of 11%, against a bar of 3.5% and 22% for predicting no change", "least_change_taken_as_resolved": "13%"}, "mean bond length": {"bar": "missed, with an error in a change of 2.7% among films, against a bar of 2% and 22% for predicting no change", "least_change_taken_as_resolved": "4%"}, "mean coordination number": {"bar": "missed, with an error in a change of 13% (15% among films), against a bar of 10% and 69% for predicting no change", "least_change_taken_as_resolved": "17%"}}, "failed": {"Tauc gap, between like materials": "an error in a change of 29%, against a bar of 9% and 24% for predicting no change"}}, "atoms_in_the_cell": {"Ge": 19, "Se": 44, "Te": 37}, "density_g_per_cm3": 4.844, "youngs_modulus_gpa": 14.94, "mean_coordination": 2.44, "mean_bond_length_angstrom": 2.519, "formation_energy_ev_per_atom": -0.064, "bulk_modulus_gpa": 13.147, "shear_modulus_gpa": 5.7, "failures": [], "structure_from_the_learned_potential": {"cubic_cell_side_angstrom": 14.835, "positions_angstrom": {"Ge": [[5.429, 8.347, 10.614], [2.423, 12.614, 6.725], [1.213, 7.755, 1.488], [0.402, 14.709, 4.452], [3.479, 6.3, 11.738], [2.055, 12.726, 9.69], [12.924, 5.025, 9.282], [5.34, 11.299, 8.594], [7.788, 10.001, 3.955], [8.353, 0.857, 7.614], [2.793, 3.51, 12.353], [12.202, 14.524, 4.45], [14.253, 7.792, 7.112], [3.04, 0.96, 14.545], [9.658, 12.445, 6.049], [11.678, 10.545, 8.52], [10.375, 3.357, 7.229], [3.499, 1.739, 3.174], [10.638, 10.609, 11.412]], "Se": [[13.736, 14.528, 2.622], [11.07, 12.785, 7.935], [4.695, 12.01, 6.417], [9.235, 8.935, 2.297], [3.568, 2.844, 1.088], [1.577, 12.644, 4.523], [9.486, 12.742, 11.665], [13.978, 3.266, 8.052], [10.788, 5.423, 8.332], [4.135, 11.975, 10.552], [5.641, 5.995, 10.747], [11.726, 3.279, 5.223], [10.538, 1.405, 4.416], [1.471, 1.979, 4.408], [7.129, 9.455, 11.861], [1.814, 4.928, 10.702], [9.795, 9.411, 9.488], [4.662, 2.461, 11.425], [10.596, 1.294, 8.437], [12.868, 10.939, 10.537], [0.662, 9.501, 3.042], [6.087, 12.954, 14.383], [0.011, 8.076, 14.249], [12.866, 4.39, 11.559], [13.71, 14.761, 6.26], [3.411, 5.291, 13.875], [5.137, 2.869, 4.417], [1.107, 5.553, 2.354], [8.051, 14.16, 5.751], [5.505, 8.944, 8.339], [1.726, 8.402, 6.732], [8.811, 10.227, 6.118], [1.012, 10.117, 13.834], [2.282, 14.537, 8.138], [12.876, 9.735, 6.64], [11.14, 12.411, 4.196], [12.264, 7.145, 1.561], [14.473, 11.801, 0.098], [1.296, 1.858, 13.17], [1.132, 11.186, 8.142], [4.323, 14.411, 2.719], [14.014, 7.151, 9.375], [3.217, 8.621, 11.506], [3.562, 7.901, 1.245]], "Te": [[12.704, 3.152, 1.858], [3.334, 3.06, 8.062], [13.505, 14.402, 10.23], [7.674, 6.912, 6.058], [2.532, 6.331, 5.452], [14.76, 4.248, 0.512], [0.664, 13.323, 11.758], [13.651, 6.074, 5.264], [9.203, 6.082, 11.6], [8.383, 1.691, 12.602], [11.473, 13.504, 13.259], [6.588, 8.45, 14.143], [11.855, 7.836, 4.002], [7.074, 12.183, 2.797], [2.32, 13.803, 1.24], [4.921, 0.162, 12.844], [10.88, 9.537, 13.73], [7.813, 3.253, 6.778], [4.336, 5.452, 7.356], [10.753, 5.094, 1.134], [5.876, 8.3, 4.409], [4.638, 10.948, 14.248], [10.973, 1.489, 13.152], [11.779, 6.636, 12.338], [6.681, 14.79, 9.433], [6.853, 5.11, 2.356], [9.093, 6.085, 3.772], [7.707, 12.257, 9.212], [8.454, 2.831, 2.044], [8.042, 5.921, 14.064], [8.779, 10.946, 0.574], [4.381, 10.175, 2.144], [4.817, 1.318, 6.418], [13.43, 10.431, 1.969], [0.083, 2.038, 10.078], [10.551, 13.174, 1.029], [7.009, 1.431, 0.214]]}}, "structure_relaxed_by_dft": {"cubic_cell_side_angstrom": 14.862, "positions_angstrom": {"Ge": [[5.413, 8.427, 10.6], [2.38, 12.605, 6.748], [0.941, 7.834, 1.648], [0.373, 14.713, 4.508], [3.428, 6.349, 11.735], [2.023, 12.759, 9.708], [13.118, 4.985, 9.17], [5.337, 11.417, 8.587], [7.798, 10.168, 3.943], [8.593, 0.791, 7.741], [2.85, 3.535, 12.493], [12.158, 14.564, 4.373], [14.297, 7.746, 6.931], [3.14, 1.019, 14.713], [9.81, 12.394, 6.075], [11.772, 10.435, 8.584], [10.517, 3.347, 7.148], [3.544, 1.782, 3.363], [10.68, 10.497, 11.477]], "Se": [[13.805, 14.562, 2.62], [11.198, 12.68, 7.985], [4.69, 12.14, 6.414], [9.206, 9.097, 2.29], [3.435, 2.921, 1.283], [1.474, 12.597, 4.571], [9.688, 12.688, 11.71], [14.105, 3.139, 8.001], [10.934, 5.391, 8.327], [4.167, 12.149, 10.54], [5.614, 6.062, 10.773], [11.777, 3.255, 5.06], [10.559, 1.466, 4.108], [1.549, 1.893, 4.68], [7.035, 9.494, 12.0], [1.814, 4.858, 10.775], [9.851, 9.333, 9.514], [4.87, 2.665, 11.792], [10.873, 1.273, 8.316], [12.935, 10.765, 10.628], [0.028, 9.405, 3.214], [5.943, 12.871, 14.377], [14.735, 8.042, 14.344], [13.004, 4.46, 11.494], [13.623, 14.833, 6.235], [3.291, 5.452, 13.929], [5.149, 3.001, 4.609], [1.082, 5.511, 2.211], [8.216, 14.157, 5.886], [5.573, 9.053, 8.33], [1.668, 8.373, 6.231], [8.829, 10.227, 6.116], [0.901, 10.045, 13.762], [2.106, 14.547, 8.111], [12.905, 9.697, 6.622], [11.224, 12.392, 4.179], [11.99, 7.044, 1.759], [14.582, 11.801, 0.227], [1.38, 1.869, 13.314], [1.255, 11.085, 8.213], [4.372, 14.484, 2.877], [14.429, 6.997, 9.165], [3.144, 8.66, 11.37], [3.316, 8.034, 1.682]], "Te": [[12.81, 3.379, 1.614], [3.373, 3.089, 8.292], [13.508, 14.504, 10.355], [7.392, 6.784, 5.733], [2.571, 6.151, 5.396], [14.733, 4.726, 0.142], [0.666, 13.36, 11.792], [13.539, 5.895, 5.267], [9.164, 5.871, 11.498], [10.412, 2.737, 13.083], [11.644, 13.199, 13.322], [6.318, 8.377, 14.158], [11.453, 7.471, 4.242], [7.26, 12.402, 2.815], [2.388, 13.912, 1.38], [4.986, 0.199, 13.042], [10.729, 9.375, 13.791], [7.92, 3.153, 6.911], [4.174, 5.552, 7.589], [10.582, 5.142, 0.718], [5.788, 8.53, 4.298], [4.333, 10.956, 14.303], [12.204, 1.287, 14.633], [11.737, 6.657, 12.021], [7.032, 14.855, 9.685], [6.456, 4.964, 2.077], [8.762, 5.822, 3.513], [7.713, 12.234, 9.246], [7.528, 2.404, 1.738], [7.961, 5.886, 14.016], [8.694, 11.025, 0.548], [3.78, 10.467, 2.163], [5.005, 1.472, 6.656], [13.131, 10.37, 1.644], [0.134, 2.024, 10.12], [10.186, 13.393, 0.78], [7.924, 1.829, 13.981]]}}, "run_times": ["melt and quench on a learned NEP in LAMMPS, and an anneal on PET-MAD-S 1.6, 6 runs (100 atoms): 1,339 to 1,713 s each on 4 vCPUs (AMD EPYC).", "r²SCAN+rVV10 relaxation in VASP, 6 runs (100 atoms): 998 to 3,661 s each on 16 vCPUs (AMD EPYC).", "r²SCAN response to a field in VASP, 2 runs (100 atoms): 1,193 to 3,209 s each on 16 vCPUs (AMD EPYC, Intel Xeon).", "r²SCAN+rVV10 force constants in VASP, 2 runs (100 atoms): 819 to 912 s each on 16 vCPUs (AMD EPYC).", "r²SCAN+rVV10 elastic constants in VASP, 6 runs (100 atoms): 1,019 to 1,653 s each on 16 vCPUs (AMD EPYC).", "HSE06 levels in VASP, 4 runs (100 atoms): 200 to 627 s each on 16 vCPUs (AMD EPYC, Intel Xeon).", "r²SCAN optical spectrum in VASP, 4 runs (100 atoms): 1,043 to 1,578 s each on 16 vCPUs (AMD EPYC).", "r²SCAN response to a field in VASP, with no result, 2 runs: 166 to 12,032 s each on 16 vCPUs (AMD EPYC)."]}